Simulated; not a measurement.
{"title": "First ligand exchange, on hydroxylated monoclinic ZrO₂(001), with 7.5 bridging OH per nm²: Hf(NMe₂)₄ binds at O–H and loses NMe₂ as HNMe₂", "sort": "first ligand exchange", "process": "Steps of this sort occur in a precursor's half-cycle of atomic layer deposition. These molecules and this surface are one of many combinations that were calculated for comparison, and need not be a working process.", "equation": "O–H* + Hf(NMe₂)₄ → O–Hf(NMe₂)₃* + HNMe₂", "notation": "A star marks what is bound to the surface. NMe₂ is dimethylamido.", "surface": "hydroxylated monoclinic ZrO₂(001), with 7.5 bridging OH per nm²", "molecules": ["Hf(NMe₂)₄, tetrakis(dimethylamido)hafnium (TDMAH)", "HNMe₂, dimethylamine"], "series": [{"series": "on several surfaces: Hf(NMe₂)₄ binds at X–H and loses NMe₂ as HNMe₂", "what_changes": "the surface", "here": "hydroxylated monoclinic ZrO₂(001), with 7.5 bridging OH per nm²"}, {"series": "on hydroxylated monoclinic ZrO₂(001), with 7.5 bridging OH per nm²: M(NMe₂)₄ binds at O–H and loses NMe₂ as HNMe₂", "what_changes": "the central atom M", "here": "Hf"}, {"series": "on hydroxylated monoclinic ZrO₂(001), with 7.5 bridging OH per nm²: HfL₄ binds at O–H and loses L as HL", "what_changes": "the ligand L", "here": "NMe₂"}], "method": {"slab": "The slab was cut from the bulk crystal, with 4 trilayers, of which the lowest is held. Water was split on it, at places that were sought with the learned potential PET-MAD and ranked in r²SCAN+rVV10. Its back has the same ending, which is held too. The cell has r²SCAN+rVV10's own lattice constants. For this record DFT relaxed all but the 36 held atoms of the slab's 120 (Zr₃₂H₁₆O₇₂), in a periodic cell of 10.26 by 10.46 Å at 90° (1.07 nm²) that is 32.5 Å high.", "dft": "Plane-wave PAW DFT in our DFT code, with a cutoff of 540 eV (around which the plane waves fade out), the Γ point alone, Gaussian smearing of 0.01 eV and a dipole correction. Each gas is one molecule in a box, at the same cutoff. Structures were converged on r²SCAN+rVV10's own forces, to 0.03 eV/Å unless a doubt says otherwise, by our optimiser, in which a learned potential only chooses the next point. Each energy is then a single point with a search for lower electronic states, magnetic ones included. The values in HSE06-D3(BJ), rev-vdW-DF2, RPBE and ωB97M-V are such single points on r²SCAN+rVV10's structures, and not those methods' own minima or saddles. RPBE has no dispersion term, so can put a state that dispersion binds, as it does a large adsorbed molecule, far too high.", "search": "Paths were searched with the potential PET-MAD (PET-MAD-S 1.6, learned from r²SCAN without spin), with D3(BJ) added. From 28 choices of reacting atoms it relaxed 224 poses with the bonds half made, tried to climb from 34 of them to saddles, and drove the bonds from 20 other starts, and found 39 paths, repeats included. The choices were of these sorts: at an OH bonded to two Zr, with that group's own hydrogen; at an OH bonded to two Zr, with the proton of a neighbour, an OH bonded to two Zr; at an O atom bonded to two Zr, with the proton of a neighbour, an OH bonded to two Zr; at an OH bonded to two Zr, with that group's own hydrogen, from a start that also touches an OH bonded to two Zr; at an OH bonded to two Zr, with that group's own hydrogen, from a start that also touches an O atom bonded to two Zr. A second learned potential made 192 further searches for saddles and relaxed 200 poses of the adsorbed gas. One of the lowest paths was then tried in DFT. A lower path, or another reaction altogether, may exist. Any barrier between the gas and the path's start wasn't searched for in DFT.", "zero_point_terms": "They are harmonic, from the vibrations of 20 atoms at and around the reacting bonds, with all the others held. Each is for r²SCAN+rVV10's own states, and needn't suit a method whose value is between others. None is given for a value whose free molecule isn't wholly among those atoms."}, "known_errors": ["This sort of step missed our check against measurements. Against 4 measured apparent activation energies, of silanes with silica's OH and of water with Al–CH₃, with zero-point terms added, r²SCAN+rVV10 was off by 0.27 eV on average (31% of their mean size), and too low in 2. On the same structures the error was 0.26 eV (30%) in HSE06-D3(BJ), 0.28 eV (33%) in rev-vdW-DF2, 0.48 eV (56%) in RPBE. Of 5 differences over 0.3 eV between those cases, r²SCAN+rVV10 had the right sign in 3, and was off by 0.45 eV (55%) on average. One reference was measured in supercritical CO₂, and one is our slope through two measured rates. No barrier of a metal precursor, or on a nitride, was checked. As a rough test of energies, one molecule's ligand exchanges in r²SCAN+rVV10 released this share of a whole cycle's measured heat, which includes the film's condensation: 72% for Al₂O₃.", "In 97 random steps of this kind, searched with one potential, a second search with twice the tries found a path more than 0.1 eV lower, or one with no barrier, in 16, where barriers averaged 0.9 eV. Three slower ones hadn't ended, and neither search can find a mechanism that wasn't among its routes.", "On our structures, mostly of non-metals, VASP's single points repeated 133 of r²SCAN+rVV10's barriers to 0.008 eV on average (1% of their mean size), and 159 reaction energies to 0.012 eV (1%). A finer k-mesh moved such values by under 0.01 eV on average (under 1%), and by 0.17 eV at most.", "Energies are electronic ones, extrapolated to no smearing, with no zero-point, thermal or entropy terms and no spin–orbit coupling. They hold for this slab and coverage, and the slab's size wasn't varied for this case."], "doubts": ["Some of these results are doubtful; see the notes after them."], "reacting_bonds": {"site_and_mechanism": "at an OH bonded to two Zr, with the proton of a neighbour, an OH bonded to two Zr", "bonds_to_form": ["H110–N123", "Hf121–O114"], "bonds_to_break": ["O103–H110"], "bonds_free_to_break_or_stay": ["Hf121–N123"]}, "outcome": "No barrier was found along this path. DFT followed it downhill to the reacted state. It starts 0.74 eV below the reactants apart, with the gas's nearest atom 2.3 Å from one of the surface's. The gas can also stay whole, as the adsorbed complex, and the barrier from that is unknown. The path's largest rise is from the path's end to the products apart.", "values": [{"quantity": "barrier from the path's start to its end", "definition": "No saddle was found, in r²SCAN+rVV10. The other methods didn't test that.", "eV": {"r²SCAN+rVV10": 0.0}}, {"quantity": "largest rise", "definition": "Each method's own largest rise from one state to a later one, between the reactants and the products, among the states that it calculated, but for the adsorbed complex. In r²SCAN+rVV10 it's from the path's end to the products apart.", "eV": {"r²SCAN+rVV10": 0.59, "HSE06-D3(BJ)": 0.52, "rev-vdW-DF2": 0.48, "RPBE": 0.5, "ωB97M-V": 0.65}, "agreement": "The slab's 4 methods with dispersion span 0.17 eV, or 29% of r²SCAN+rVV10's value.", "zero_point_term_to_add_eV": {"r²SCAN+rVV10": -0.09}}, {"quantity": "adsorption energy", "definition": "The energy of the adsorbed complex less that of the reactants apart. It's negative where the gas binds, before it reacts. Only places near the reacting sites were searched.", "eV": {"r²SCAN+rVV10": -2.23, "HSE06-D3(BJ)": -2.36, "rev-vdW-DF2": -1.61, "RPBE": 1.71, "ωB97M-V": -2.57}, "agreement": "The slab's 4 methods with dispersion agree on the sign, and span 0.96 eV, or 43% of r²SCAN+rVV10's value. RPBE, without dispersion, has the opposite sign to r²SCAN+rVV10."}, {"quantity": "reaction energy", "definition": "The energy of the products apart less that of the reactants apart. It's negative where the step releases energy. The surface after was relaxed from this path's end, and may not be in its lowest form.", "eV": {"r²SCAN+rVV10": -2.31, "HSE06-D3(BJ)": -2.5, "rev-vdW-DF2": -1.9, "RPBE": 0.04, "ωB97M-V": -2.54}, "agreement": "The slab's 4 methods with dispersion agree on the sign, and span 0.64 eV, or 28% of r²SCAN+rVV10's value. RPBE, without dispersion, has the opposite sign to r²SCAN+rVV10."}, {"quantity": "reaction energy to the lowest product found", "definition": "The same equation's energy, to the lowest product of a separate search over sites and conformers, which a learned potential proposed and DFT relaxed. No path to that product was calculated. This case's series take this value. Its route or site, before it relaxed: at an OH bonded to two Zr, with that group's own hydrogen. In it O103 is bonded to Zr94, Hf121 and Zr99; Hf121 is bonded to N123, N150, O103, N141, O114 and O105.", "eV": {"r²SCAN+rVV10": -2.83, "HSE06-D3(BJ)": -2.99, "rev-vdW-DF2": -2.37, "RPBE": -0.35, "ωB97M-V": -3.08}, "agreement": "The slab's 4 methods with dispersion agree on the sign, and span 0.71 eV, or 25% of r²SCAN+rVV10's value. RPBE, without dispersion, has the same sign as r²SCAN+rVV10."}, {"quantity": "reaction energy before anything leaves", "definition": "The energy of the path's end less that of the reactants apart.", "eV": {"r²SCAN+rVV10": -2.9, "HSE06-D3(BJ)": -3.01, "rev-vdW-DF2": -2.38, "RPBE": 0.5, "ωB97M-V": -3.19}, "agreement": "The slab's 4 methods with dispersion agree on the sign, and span 0.81 eV, or 28% of r²SCAN+rVV10's value. RPBE, without dispersion, has the opposite sign to r²SCAN+rVV10."}, {"quantity": "desorption energy of what leaves", "definition": "The energy of the products apart less that of the path's end. It includes the surface's relaxation afterwards, and no barrier to it was searched for.", "eV": {"r²SCAN+rVV10": 0.59, "HSE06-D3(BJ)": 0.52, "rev-vdW-DF2": 0.48, "RPBE": -0.46, "ωB97M-V": 0.65}, "agreement": "The slab's 4 methods with dispersion agree on the sign, and span 0.17 eV, or 29% of r²SCAN+rVV10's value. RPBE, without dispersion, has the opposite sign to r²SCAN+rVV10.", "zero_point_term_to_add_eV": {"r²SCAN+rVV10": -0.09}}], "states": {"about": "All of these are r²SCAN+rVV10's, unless a key names another method. An atom's number is its place in the cell, and a bonded neighbour is any atom within about 1.3 times the sum of the covalent radii, which at a saddle can be a mere contact. Energies count from the surface before the step, with any arriving gas far away. Stiff vibrations are the harmonic ones above 1300 cm⁻¹, of the atoms around the reacting bonds alone. A slab's gap and edges are those of the whole thin slab at its k-points, surface states and underside included, so they aren't the material's own. Where a molecule has no bound empty level, its LUMO is a state of its box. The dipole is the whole cell's, and is positive where its positive end is on top.", "in_order": [{"state": "the surface before the step", "is": "a minimum", "lengths_Å": {"O103–H110": 0.97}, "stiff_vibrations_per_cm": [3577, 3840], "bonded_neighbours_Å": {"O103": "H110 0.97, Zr99 2.17, Zr94 2.20", "H110": "O103 0.97", "O114": "H117 0.96, Zr97 2.16, Zr94 2.22"}, "bader_charges_e": {"O103": -1.32, "H110": 0.62, "O114": -1.28}, "gap_eV": {"r²SCAN+rVV10": 4.4, "HSE06-D3(BJ)": 5.53}, "band_edges_from_the_vacuum_eV": {"r²SCAN+rVV10": {"highest_filled": -7.1, "lowest_empty": -2.69}, "HSE06-D3(BJ)": {"highest_filled": -7.85, "lowest_empty": -2.32}}, "dipole_e_Å": -0.02}, {"state": "the arriving gas", "is": "a molecule of HfC₈H₂₄N₄", "lengths_Å": {"Hf121–N123": 2.03}, "bonded_neighbours_Å": {"Hf121": "N123 2.03, N141 2.03, N150 2.04, N132 2.04", "N123": "C124 1.44, C122 1.45, Hf121 2.03"}, "bader_charges_e": {"Hf121": 2.4, "N123": -1.27}, "homo_lumo_gap_eV": {"r²SCAN+rVV10": 4.44, "HSE06-D3(BJ)": 4.79}}, {"state": "the adsorbed complex", "is": "a minimum off the path, the lowest that was found with the gas whole, which may lie at another site", "energy_eV": -2.23, "lengths_Å": {"Hf121–N123": 2.08, "Hf121–O105": 2.15, "N150–Zr97": 2.36}, "bonded_neighbours_Å": {"Zr97": "O92 2.04, O102 2.12, O105 2.12, O86 2.13, O81 2.29, O114 2.31, N150 2.36", "O105": "Zr93 2.11, Zr97 2.12, Hf121 2.15", "Hf121": "N141 2.05, N123 2.08, N150 2.30, N132 2.34, O105 2.15, O114 2.34", "N123": "C124 1.45, C122 1.46, Hf121 2.08", "N150": "C151 1.47, C149 1.47, Hf121 2.30, Zr97 2.36"}, "bader_charges_e": {"Zr97": 2.65, "O105": -1.34, "Hf121": 2.54, "N123": -1.25, "N150": -1.24, "sum over the atoms from the gas": 0.11}, "gap_eV": {"r²SCAN+rVV10": 2.61, "HSE06-D3(BJ)": 3.55}, "dipole_e_Å": 0.24, "other_bonds_since_the_reactants": "Zr97–N150, Zr99–N132 and O105–Hf121 formed"}, {"state": "the path's start", "is": "no minimum, but the point from which DFT's free relaxation began, as the potential's search placed it", "energy_eV": -0.74, "lengths_Å": {"H110–N123": 3.71, "Hf121–O114": 4.2, "O103–H110": 0.97, "Hf121–N123": 2.04}}, {"state": "the path's end", "is": "a minimum", "energy_eV": -2.9, "lengths_Å": {"H110–N123": 1.04, "Hf121–O114": 2.3, "O103–H110": 1.68, "Hf121–N123": 2.36}, "bonded_neighbours_Å": {"O103": "Zr94 1.99, Zr99 2.04", "H110": "N123 1.04", "O114": "H117 0.97, Zr97 2.26, Zr94 2.45, Hf121 2.30", "Hf121": "N150 2.07, N132 2.09, N141 2.20, N123 2.36, O105 2.14, O114 2.30", "N123": "H110 1.04, C122 1.47, C124 1.47, Hf121 2.36"}, "bader_charges_e": {"O103": -1.29, "H110": 0.46, "O114": -1.31, "Hf121": 2.57, "N123": -1.18}, "gap_eV": {"r²SCAN+rVV10": 2.86, "HSE06-D3(BJ)": 3.81}, "dipole_e_Å": 0.49, "other_bonds_since_the_reactants": "Zr97–N141 and O105–Hf121 formed"}, {"state": "the surface after the step", "is": "a minimum", "lengths_Å": {"Hf121–O114": 2.22}, "stiff_vibrations_per_cm": [3808], "bonded_neighbours_Å": {"O103": "Hf121 2.14, Zr99 2.15, Zr94 2.17", "O114": "H117 0.96, Zr94 2.17, Zr97 2.24, Hf121 2.22", "Hf121": "N132 2.07, N150 2.07, N141 2.30, O105 2.14, O103 2.14, O114 2.22"}, "bader_charges_e": {"O103": -1.36, "O114": -1.31, "Hf121": 2.57}, "gap_eV": {"r²SCAN+rVV10": 2.53, "HSE06-D3(BJ)": 3.47}, "band_edges_from_the_vacuum_eV": {"r²SCAN+rVV10": {"highest_filled": -4.96, "lowest_empty": -2.42}, "HSE06-D3(BJ)": {"highest_filled": -5.56, "lowest_empty": -2.09}}, "dipole_e_Å": 0.15, "other_bonds_since_the_reactants": "Zr97–N141, O103–Hf121 and O105–Hf121 formed"}, {"state": "the leaving gas", "is": "a molecule of C₂H₇N", "lengths_Å": {"H110–N123": 1.01}, "bonded_neighbours_Å": {"H110": "N123 1.01", "N123": "H110 1.01, C122 1.45, C124 1.45"}, "bader_charges_e": {"H110": 0.34, "N123": -1.03}, "homo_lumo_gap_eV": {"r²SCAN+rVV10": 5.15, "HSE06-D3(BJ)": 5.61}}]}, "structures": {"about": "Positions in Å of the reacting groups and the atoms that hold them, with the vacuum along +z. The slab is periodic in its plane, so two bonded atoms may be printed a cell apart. The minima and saddles are r²SCAN+rVV10's.", "the path's start": "Zr94 1.72 2.78 15.63; Zr97 3.81 5.45 15.88; Zr99 -1.32 5.46 15.87; O103 0.50 4.42 16.44; O105 2.49 6.57 16.81; H110 1.12 4.95 16.97; O114 2.94 3.90 17.10; H117 3.34 3.35 17.78; Hf121 3.22 4.43 21.26; C122 0.26 4.29 20.26; N123 1.39 5.10 20.66; C124 1.08 6.52 20.60; H125 -0.63 4.51 20.87; H126 -0.01 4.46 19.20; H127 0.49 3.23 20.37; H128 0.86 6.85 19.58; H129 1.92 7.12 20.96; H130 0.21 6.77 21.23; C131 5.02 2.34 19.69; N132 3.80 2.68 20.38; C133 2.96 1.51 20.59; H134 4.83 1.91 18.69; H135 5.65 3.22 19.56; H136 5.61 1.58 20.24; H137 2.07 1.77 21.19; H138 3.49 0.72 21.13; H139 2.61 1.08 19.64; C140 4.63 6.77 19.86; N141 4.69 5.79 20.92; C142 5.89 5.93 21.73; H143 3.70 6.66 19.28; H144 5.48 6.68 19.16; H145 4.65 7.80 20.26; H146 5.90 5.20 22.53; H147 6.80 5.79 21.12; H148 5.95 6.93 22.18; C149 2.30 4.90 24.14; N150 3.15 4.11 23.28; C151 3.90 3.14 24.05; H152 1.74 5.65 23.56; H153 1.56 4.29 24.67; H154 2.88 5.44 24.90; H155 4.53 2.52 23.41; H156 4.56 3.63 24.79; H157 3.24 2.47 24.61", "the path's end": "Zr94 1.62 2.89 15.62; Zr97 3.87 5.53 16.00; Zr99 -1.26 5.40 15.79; O103 0.40 4.32 16.28; O105 2.29 6.53 16.94; H110 0.28 4.56 17.93; O114 2.87 4.04 17.39; H117 3.32 3.22 17.64; Hf121 2.53 5.73 18.91; C122 0.46 3.26 19.45; N123 0.43 4.64 18.96; C124 -0.67 5.39 19.58; H125 0.65 3.25 20.52; H126 -0.51 2.77 19.27; H127 1.24 2.70 18.95; H128 -1.59 4.80 19.57; H129 -0.86 6.31 19.03; H130 -0.41 5.65 20.61; C131 3.59 3.26 20.67; N132 2.96 4.56 20.59; C133 2.42 4.90 21.89; H134 2.90 2.52 21.11; H135 3.89 2.89 19.70; H136 4.48 3.27 21.31; H137 1.84 5.82 21.86; H138 3.22 5.04 22.64; H139 1.76 4.11 22.28; C140 5.11 7.33 18.55; N141 4.62 5.97 18.29; C142 5.57 5.06 18.93; H143 4.59 8.07 17.94; H144 6.18 7.40 18.33; H145 5.00 7.61 19.61; H146 5.34 4.02 18.71; H147 6.59 5.25 18.58; H148 5.56 5.19 20.02; C149 0.89 8.38 19.44; N150 2.00 7.52 19.79; C151 2.69 8.05 20.96; H152 0.44 8.08 18.49; H153 0.10 8.38 20.20; H154 1.21 9.43 19.31; H155 3.50 7.38 21.27; H156 3.13 9.03 20.75; H157 2.01 8.17 21.81"}, "notes_on_the_results": {"doubts": ["In the adsorbed complex the molecule comes within 2.2 Å of its periodic image, so the values are those of a crowded layer.", "This path's product lies 0.5 eV above the lowest that was found in r²SCAN+rVV10, so the rise to it is this path's alone, and the step's may be far lower."]}, "run_times": ["search for the step's paths with the learned potential PET-MAD and D3(BJ) (157 atoms): 8,771 s on 16 vCPUs (AMD EPYC).", "first guesses at the step's saddles with the learned potential PET-MAD and D3(BJ) (157 atoms): 1,276 s on 16 vCPUs (AMD EPYC).", "searches for saddles and their ends with a learned potential, and not DFT, 3 runs (157 atoms): 32 to 310 s each on one shared H100.", "turning groups about their bonds, with no energies: 4 s on 4 vCPUs (AMD EPYC).", "relaxations with a learned potential, and not DFT, 2 runs (147 to 157 atoms): 37 to 64 s each on one shared H100.", "checks of the proposed structures with the learned potential PET-MAD and D3(BJ), 2 runs (157 atoms): 104 to 446 s each on 8 vCPUs (AMD EPYC, Intel Xeon).", "r²SCAN+rVV10 relaxation in our DFT code, with the learned potential PET-MAD choosing the steps, 10 runs (120 to 157 atoms): 61 to 287 s each on 16 vCPUs (AMD EPYC).", "r²SCAN+rVV10 single point in our DFT code, with a search for lower electronic states, 12 runs (120 to 157 atoms): 123 to 180 s each on 16 vCPUs (AMD EPYC, Intel Xeon).", "r²SCAN+rVV10 relaxation of a molecule in our DFT code, with the learned potential PET-MAD choosing the steps (37 atoms): 97 s on 16 vCPUs (AMD EPYC).", "r²SCAN+rVV10 single point of a molecule in our DFT code, with a search for lower electronic states (37 atoms): 53 s on 16 vCPUs (AMD EPYC).", "r²SCAN+rVV10 search for saddles and their ends in our DFT code, with the learned potential PET-MAD choosing the steps (157 atoms): 757 s on 16 vCPUs (AMD EPYC).", "search for the lowest product with the learned potential PET-MAD and D3(BJ) (157 atoms): 697 s on 16 vCPUs (Intel Xeon).", "r²SCAN+rVV10 relaxation of a molecule in our DFT code, with the learned potential PET-MAD choosing the steps, 2 runs (10 atoms): 17 to 39 s each on 8 vCPUs (AMD EPYC).", "r²SCAN+rVV10 single point of a molecule in our DFT code, with a search for lower electronic states, 2 runs (10 atoms): 19 to 33 s each on 8 vCPUs (AMD EPYC).", "rev-vdW-DF2 single point in our DFT code, with a search for lower electronic states, 2 runs (120 to 147 atoms): 58 to 59 s each on 16 vCPUs (AMD EPYC).", "RPBE single point in our DFT code, with a search for lower electronic states, 2 runs (120 to 147 atoms): 43 to 82 s each on 16 vCPUs (AMD EPYC).", "HSE06-D3(BJ) single point in our DFT code, with a search for lower electronic states, 2 runs (120 to 147 atoms): 18 to 20 s each on one H200.", "ωB97M-V single point in our DFT code, with a search for lower electronic states, 2 runs (120 to 147 atoms): 41 s each on one H200.", "rev-vdW-DF2 single point of a molecule in our DFT code, with a search for lower electronic states (37 atoms): 39 s on 16 vCPUs (AMD EPYC).", "RPBE single point of a molecule in our DFT code, with a search for lower electronic states (37 atoms): 22 s on 16 vCPUs (AMD EPYC).", "HSE06-D3(BJ) single point of a molecule in our DFT code, with a search for lower electronic states (37 atoms): 14 s on one H200.", "ωB97M-V single point of a molecule in our DFT code, with a search for lower electronic states (37 atoms): 29 s on one H200.", "rev-vdW-DF2 single point of a molecule in our DFT code, with a search for lower electronic states (10 atoms): 17 s on 8 vCPUs (AMD EPYC).", "RPBE single point of a molecule in our DFT code, with a search for lower electronic states (10 atoms): 12 s on 8 vCPUs (AMD EPYC).", "HSE06-D3(BJ) single point of a molecule in our DFT code, with a search for lower electronic states (10 atoms): 20 s on 8 vCPUs (AMD EPYC).", "ωB97M-V single point of a molecule in our DFT code, with a search for lower electronic states (10 atoms): 58 s on 8 vCPUs (AMD EPYC).", "rev-vdW-DF2 single points on 3 structures in our DFT code, with a search for lower electronic states (157 atoms): 247 s on 16 vCPUs (AMD EPYC).", "RPBE single points on 3 structures in our DFT code, with a search for lower electronic states (157 atoms): 201 s on 16 vCPUs (AMD EPYC).", "HSE06-D3(BJ) single points on 3 structures in our DFT code, with a search for lower electronic states (157 atoms): 65 s on one H200.", "ωB97M-V single points on 3 structures in our DFT code, with a search for lower electronic states (157 atoms): 118 s on one H200.", "r²SCAN+rVV10 force constants by finite differences in our DFT code, 5 runs (37 to 157 atoms): 523 to 1,637 s each on 16 vCPUs (AMD EPYC).", "r²SCAN+rVV10 force constants by finite differences in our DFT code (10 atoms): 155 s on 8 vCPUs (AMD EPYC)."]}